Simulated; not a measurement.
{"formula": "IrSF", "space_group": "R3m", "property": "spin–orbit splittings at the band edges", "method": {"name": "r²SCAN with spin–orbit coupling", "program": "dft", "known_error": "In our tests on 11 semiconductors with no atom heavier than tellurium, r²SCAN's split-off energies were typically 5% under the measured ones (in Carrier and Wei, arXiv:cond-mat/0403409), while its gaps are usually too narrow, and its spin splittings have had only one test against measurement (Sakano et al., arXiv:1205.3005)."}, "notes": ["The bands, and so the gap, were made self-consistent with spin–orbit coupling, with no atom moved.", "Coordinates of k are in the reciprocal axes of the conventional cell.", "The remaining notes are on the crystal's structure and ground state.", "In our tests on compounds of Rh, Ir, Pd, Pt or Au with oxygen or a halogen, the gap in r²SCAN+rVV10 was typically 30 to 50% narrower than HSE06's, which may itself be too wide.", "With spin–orbit coupling a gap in r²SCAN+rVV10 is usually too narrow, so it needn't be nearer the real one than the gap without."], "caution": "Some of these results are doubtful; see the notes after them.", "structure": {"cell": {"a": 3.341, "c": 14.657}, "sites": [["Ir", "3a", 0, 0, 0], ["S", "3a", 0, 0, 0.2557], ["F", "3a", 0, 0, 0.7481]], "relaxed_in": "r²SCAN+rVV10", "starting_structure": "a calculated one from the Alexandria database"}, "values": {"r²SCAN_gap_without_the_coupling_eV": 1.49, "r²SCAN_gap_with_the_coupling_eV": 1.18, "valence_top_at": "near k = (0.09, 0, 0.03)", "conduction_bottom_at": "near k = (0.36, 0, 1.07)", "valence_spin_splitting_meV": 200, "valence_spin_splitting_coefficient_α_eV_Å": 0.53, "conduction_spin_splitting_meV": 450}, "ground_state": {"method": "r²SCAN+rVV10", "program": "dft", "energy_above_hull_meV_per_atom": 31, "magnetic_order": "none"}, "notes_on_the_results": {"notes": ["r²SCAN's gap with the coupling, 1.18 eV, is well under HSE06's with spin–orbit coupling, 2.00, which can make the spin splittings many times too large.", "Without the coupling, neither edge is a threefold level that lies clear of the other bands, so no split-off energy is given.", "Spins at the valence edge: the band's two branches lie 202 meV apart. The edge lies 0.200 Å⁻¹ from Γ, where time reversal makes them meet, and 68 meV higher than the band there. Near Γ they part by 2αk, with a linear coefficient α of 0.53 eV Å across [0 0 1] and next to nothing along it. The spins circle round the point at right angles to k, in Rashba's pattern. Their component along any one axis makes up at most 50% of their squared length, with each direction of k weighted by its splitting squared. Rashba's pattern makes up 100% of the spins' squared length, with the same weights.", "Spins at the conduction edge: the band's two branches lie 455 meV apart. The edge is a valley away from the k-points at which time reversal makes them meet, so it has no linear coefficient. Of such points the band comes nearest to the edge at the zone-boundary point k = (0.5, 0, 0.5), 305 meV higher, near which its branches part by 2αk, with α of 1.06 eV Å along [0 1 0], 0.99 along [2 1 0], and next to nothing at right angles to both."]}, "run_times": {"this_property": ["r²SCAN single point, 2 runs (3 atoms): 4 s (196 k-points) and 6 s (864 k-points) on 4 vCPUs (AMD EPYC).", "r²SCAN single point with band energies, 3 runs (3 atoms, 196 k-points): from 5 s (bands at 27 k-points) to 6 s (bands at 151 k-points) on 4 vCPUs (AMD EPYC), summing to 16 s.", "r²SCAN+SOC single point with band energies (3 atoms, 196 k-points, with a search for the band edges over many further k-points): 11 s on 4 vCPUs (AMD EPYC).", "Together these used 2.5 vCPU-minutes."]}}